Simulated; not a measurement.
{"series": "Co(iPr-amd)2* + H* → Co(iPr-amd)* + HiPr-amd* (HiPr-amd is N,N'-diisopropylacetamidine, C8H18N2) (iPr-amd is N,N'-diisopropylacetamidinate, C8H17N2) on CoSi(100)", "what_changes": "the layer that covers the face", "about": "These values are gathered from the members' own records, and the series may have further members that aren't given here. A pair of members is compared in the methods that have both. The methods disagree on it if two put it in opposite orders, each by more than any stated margin, and it's otherwise too close to tell if one is within that margin. Signs are counted likewise. A percentage is null where the mean size is within the margin. Agreement between methods doesn't show that they're right.", "quantities": [{"quantity": "the top above the reactants, in eV", "methods_and_checks": ["Plane-wave PAW DFT. rev-vdW-DF2 made the structures and vibrations, from starts that learned potentials proposed, and r²SCAN+rVV10, optB88-vdW and RPBE are single points on those structures. optB88-vdW is close kin to rev-vdW-DF2, so their agreement shows little. RPBE has no dispersion, so it binds large fragments too weakly, to the slab and to each other. A star marks what is adsorbed. Energies are electronic, with no zero-point energy unless they say so. PET-MAD ran with D3 dispersion. A covered cell keeps its whole layer, and no barrier to getting through that is counted. Against 15 barriers of small molecules on Ru, Rh, Ir and NiAl, derived from measurements (three are those of functionals that match molecular beams, one of them RPBE), the mean absolute error was 0.41 eV (46% of the mean size) in rev-vdW-DF2, 0.50 (55%) in r²SCAN+rVV10, 0.35 (39%) in optB88-vdW and 0.16 (18%) in RPBE. On average rev-vdW-DF2 put the 7 from the gas 0.56 eV (77%) too low, the 5 splittings on the surface 0.29 eV (31%) too low and the 3 recombinations 0.28 eV (22%) too high. In rev-vdW-DF2, 29 differences between them of over 0.2 eV (0.87 on average) were 58% off, and 86% had the right sign. So rev-vdW-DF2 missed our pass mark (0.2 eV and 25%, with differences under 50% off and 85% right in sign). RPBE met it. Trends between faces are barely tested. No measured case had a halogen, a precursor or a large ligand, or was on Mo or a silicide. That check is of clean faces. Among spectators only two values were checked, water's binding among O on Ru and CO's barrier to burning among O on Rh (with 0.44 of a layer, against the measured 0.5), and the mean absolute error was 0.18 eV (20% of the mean size) in rev-vdW-DF2, 0.33 (37%) in r²SCAN+rVV10, 0.18 (21%) in optB88-vdW and 0.27 (30%) in RPBE. These are too few for a pass."], "members": [{"member": "none", "rev-vdW-DF2": 1.17, "r²SCAN+rVV10": 1.33, "optB88-vdW": 1.16, "RPBE": 1.06}, {"member": "H*, 16 in the cell, or 10.2 a nm²", "note": "Its own record lists doubts.", "rev-vdW-DF2": 1.12, "r²SCAN+rVV10": 1.19, "optB88-vdW": 1.14, "RPBE": 0.82}], "agreement": {"margin": 0.05, "all methods but RPBE": {"on_each_member's_sign": {"agree": 2, "disagree": 0}, "on_each_pair's_order": {"agree": 0, "disagree": 0, "too_close_to_tell": 1}}, "all methods": {"on_each_member's_sign": {"agree": 2, "disagree": 0}, "on_each_pair's_order": {"agree": 0, "disagree": 0, "too_close_to_tell": 1}}, "r²SCAN+rVV10 against rev-vdW-DF2": {"on_each_member's_sign": {"agree": 2, "disagree": 0}, "on_each_pair's_order": {"agree": 0, "disagree": 0, "too_close_to_tell": 1}, "mean_difference": 0.115, "mean_absolute_difference_as_percent_of_the_mean_size": 10.0, "mean_absolute_difference_in_changes_between_members_as_percent_of_their_mean_size": null}, "optB88-vdW against rev-vdW-DF2": {"on_each_member's_sign": {"agree": 2, "disagree": 0}, "on_each_pair's_order": {"agree": 0, "disagree": 0, "too_close_to_tell": 1}, "mean_difference": 0.005, "mean_absolute_difference_as_percent_of_the_mean_size": 1.3, "mean_absolute_difference_in_changes_between_members_as_percent_of_their_mean_size": null}, "RPBE against rev-vdW-DF2": {"on_each_member's_sign": {"agree": 2, "disagree": 0}, "on_each_pair's_order": {"agree": 0, "disagree": 0, "too_close_to_tell": 1}, "mean_difference": -0.205, "mean_absolute_difference_as_percent_of_the_mean_size": 17.9, "mean_absolute_difference_in_changes_between_members_as_percent_of_their_mean_size": null}}}]}